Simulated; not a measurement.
{"material": "P6₃/mmc Tb(10-10) on I4/mmm NbPd₃(001)", "family": "joints between two conductors", "design": {"substrate": "NbPd3", "film": "Tb", "fit": 1}, "method": "One abrupt interface between two stoichiometric slabs in vacuum, at 0 K, with the film strained to the substrate. Indices are on the axes of each space group's standard setting. Each crystal was relaxed beforehand in r²SCAN+rVV10 in VASP. The learned potential PET-MAD ranked its faces and endings, and with D3 chose the arrangement, and but for magnetic metals and some other magnets set the film's thinning and inner displacements and each slab's far face, which DFT holds as they are. r²SCAN+rVV10 in our DFT code (PAW, 480 eV, dipole correction) relaxed up to 6 Å on each side of the interface, and the same atoms of each slab alone, for up to three pairs of endings. The values are those of the pair with the highest work of separation less the cost of its two cuts, which is the potential's less what the bare slabs gain in DFT.", "check_against_measurements": {"summary": "The works were compared with published values for 30 pairs. The 6 pairs of solid elements, whose values rest on estimated surface energies, were 0.27 J/m² off (root mean square), but the 24 of a metal on a carbide, nitride or boride, mostly measured as liquid drops and then raised by 28% (the median by which the solid metals' calculated surface energies exceed their liquids' measured surface tensions), were 1.3 J/m² too high on average, and their differences hardly beat predicting none (1.15 against 1.26 J/m²). The work functions of 41 faces, nearly all of elements, were 0.31 eV off, and 0.11 eV too low on average. Works between other compounds, and the distance, are unchecked. About a fifth of the library was added after this comparison: most of its magnets, ordered alloys and semimetals, every crystal of over 24 atoms, and those with Pr, Nd or a noble gas.", "properties": {"work of separation": {"bar": "missed, with an error in a change of 1.18 J/m², against a bar of 0.45 and 1.44 for predicting no change", "least_change_taken_as_resolved": "1.45 J/m²"}, "contact potential": {"bar": "missed, with an error in a change of 0.41 eV, against a bar of 0.30 and 0.82 for predicting no change", "least_change_taken_as_resolved": "0.45 eV"}}}, "known_limit": "Where our DFT code holds a lanthanide's 4f shell in the core, it uses pslibrary's PAW files with an added f projector. That projector was set by agreement with VASP, so a repeat in VASP isn't wholly independent.", "warnings": ["The 4f electrons of Tb are held in the core, as for a trivalent atom, by pslibrary's PAW files with an added f projector that was set by agreement with VASP.", "Nothing tests how far the two crystals would react in time, or whether this interface could be grown. Other faces, endings or oxygen contents can give very different values."], "substrate": {"formula": "NbPd3", "space_group": "I4/mmm", "lattice_lengths_A": [3.896, 3.896, 7.995], "face": "(001)", "cells_in_the_ending": 1, "outer_planes_before_relaxing": "Pd₂, NbPd at 2.0 Å", "on_the_relaxed_bare_face": "each element's outermost atom lies at a depth of 0.0 Å for Pd and 1.9 Å for Nb", "bare_work_function_eV": 4.4}, "film": {"formula": "Tb", "space_group": "P6_3/mmc", "lattice_lengths_A": [3.636, 3.636, 5.632], "face": "(10-10)", "cells_in_the_ending": 1, "outer_planes_before_relaxing": "Tb, Tb at 1.0 Å", "note": "The lattice lengths are the unstrained crystal's, and the bare levels the strained film's.", "bare_work_function_eV": 3.43}, "fit": "3 cells of Tb(10-10) on 4 of NbPd₃(001), with [0001] along [110], in 60.7 Å² and 72 atoms; the film is strained by +1.0% and −2.2% in the plane and +0.3% along its normal", "values": {"work_of_separation_J_per_m2": 3.58, "shortest_distance_across_A": 2.66, "contact_potential_eV": -0.97}, "standard_errors": {"work_of_separation_J_per_m2": 0.12, "contact_potential_eV": 0.2}, "definitions": {"work_of_separation_J_per_m2": "The energy to part the interface into two relaxed slabs, with the film still strained.", "shortest_distance_across_A": "The shortest distance between an atom of the substrate and one of the film.", "contact_potential_eV": "The film's work function less the substrate's, on the bare faces that join.", "standard_errors": "Rough allowances for tied endings, a field in a slab, charge in r²SCAN's bands or a semimetal's gap on the k-mesh. They aren't statistical, and leave out the method's own error."}, "search": ["the learned potential PET-MAD, with D3's dispersion, relaxed 32 placings of 2 pairs of endings, and has a work of separation of 3.53 J/m² for this one", "NbPd₃ ends, before relaxing and in one cell of its face, in Pd₂, NbPd at 2.0 Å", "Tb ends, before relaxing and in one cell of its face, in Tb, Tb at 1.0 Å", "the potential has no spin, and was given Y in place of Tb"], "other_endings": ["in the same DFT with NbPd₃ ending in NbPd, Pd₂ at 2.0 Å, which ranks 0.25 J/m² behind: contact potential −1.37 eV and work of separation 3.33 J/m², with a bare work function of 4.80 eV for NbPd₃ and Tb–Pd nearest across (its joined cell's furthest atom, of Tb, moved 0.49 Å)", "another pair of endings ties with the first, in this ranking or in the potential's alone, so its values could have come first"], "bonding": "shortest distance across 2.66 Å (Tb–Pd, the film's atom first); contacts within 1.17 times their covalent radii and 0.7 Å of both atoms' shortest: Tb–Pd 32.9 per nm² at 2.66–3.29 Å", "structure": {"cell_A": [[3.896, 3.896, 0.0], [-7.793, 7.793, 0.0], [0.0, 0.0, 35.84]], "symbols": "Nb Pd Pd Pd Nb Pd Pd Pd Nb Pd Pd Pd Nb Pd Pd Pd Nb Pd Pd Pd Nb Pd Pd Pd Nb Pd Pd Pd Nb Pd Pd Pd Nb Pd Pd Pd Nb Pd Pd Pd Nb Pd Pd Pd Nb Pd Pd Pd Tb Tb Tb Tb Tb Tb Tb Tb Tb Tb Tb Tb Tb Tb Tb Tb Tb Tb Tb Tb Tb Tb Tb Tb", "substrate_atoms": 48, "positions_from_the_learned_potential_A": [[-1.95, 5.85, 6.87], [-3.9, 3.9, 6.81], [-1.95, 3.9, 8.78], [-3.89, 5.85, 8.78], [-0.0, 7.79, 10.82], [-1.95, 5.85, 10.79], [-3.9, 5.85, 12.82], [-1.96, 3.9, 12.78], [-1.95, 5.84, 14.76], [-0.02, 7.81, 14.84], [-1.88, 3.91, 16.7], [-3.84, 5.83, 16.83], [-5.84, 5.85, 6.87], [-3.9, 7.8, 6.81], [-1.95, 7.79, 8.78], [-3.89, 9.74, 8.78], [-3.9, 7.79, 10.82], [-5.84, 5.85, 10.79], [-3.88, 9.74, 12.82], [-1.95, 7.8, 12.81], [-5.84, 5.84, 14.86], [-3.9, 7.79, 14.87], [-1.93, 7.74, 16.83], [-3.94, 9.75, 16.83], [1.95, 1.95, 6.87], [-0.0, 0.0, 6.81], [-5.84, 7.79, 8.78], [0.0, 1.95, 8.78], [3.89, 3.9, 10.82], [1.95, 1.95, 10.79], [0.01, 1.93, 12.78], [-5.84, 7.78, 12.82], [-5.84, 9.74, 14.76], [-7.77, 7.78, 14.84], [-5.86, 7.84, 16.83], [0.02, 2.01, 16.7], [-1.95, 1.95, 6.87], [-0.0, 3.9, 6.81], [1.95, 3.9, 8.78], [0.0, 5.85, 8.78], [-0.0, 3.9, 10.82], [-1.95, 1.95, 10.79], [-0.0, 5.86, 12.79], [1.97, 3.89, 12.79], [-1.95, 1.95, 14.78], [-0.0, 3.9, 14.7], [1.89, 3.88, 16.7], [-0.02, 5.78, 16.7], [1.32, 2.58, 29.03], [-7.13, 7.13, 27.94], [0.02, 3.88, 25.96], [3.27, 4.53, 24.9], [1.31, 2.58, 22.67], [-3.21, 11.0, 21.8], [0.02, 3.87, 19.28], [3.38, 4.41, 18.85], [-1.28, 5.18, 29.03], [-1.93, 1.93, 27.94], [-2.58, 6.48, 25.96], [0.67, 7.12, 24.9], [-1.27, 5.16, 22.67], [1.97, 5.82, 21.72], [-2.58, 6.48, 19.53], [0.57, 7.22, 18.87], [-3.87, 7.78, 29.03], [-4.53, 4.53, 27.94], [-5.18, 9.07, 25.96], [-1.93, 9.72, 24.9], [-3.88, 7.77, 22.73], [-0.65, 8.44, 21.8], [-5.16, 9.06, 19.54], [-1.93, 9.72, 18.78]], "relaxed_positions_A": [[-1.95, 5.85, 6.87], [-3.9, 3.9, 6.81], [-1.95, 3.9, 8.78], [-3.89, 5.85, 8.78], [-0.0, 7.79, 10.82], [-1.95, 5.85, 10.79], [-3.91, 5.85, 12.81], [-1.96, 3.9, 12.78], [-1.95, 5.84, 14.75], [-0.02, 7.81, 14.83], [-1.9, 3.92, 16.71], [-3.85, 5.84, 16.82], [-5.84, 5.85, 6.87], [-3.9, 7.8, 6.81], [-1.95, 7.79, 8.78], [-3.89, 9.74, 8.78], [-3.9, 7.79, 10.82], [-5.84, 5.85, 10.79], [-3.89, 9.73, 12.81], [-1.96, 7.81, 12.81], [-5.85, 5.85, 14.85], [-3.9, 7.79, 14.87], [-1.94, 7.75, 16.82], [-3.94, 9.75, 16.82], [1.95, 1.95, 6.87], [-0.0, 0.0, 6.81], [-5.84, 7.79, 8.78], [0.0, 1.95, 8.78], [3.89, 3.9, 10.82], [1.95, 1.95, 10.79], [0.01, 1.94, 12.78], [-5.84, 7.78, 12.81], [-5.85, 9.74, 14.75], [-7.77, 7.77, 14.83], [-5.85, 7.84, 16.82], [0.02, 2.0, 16.71], [-1.95, 1.95, 6.87], [-0.0, 3.9, 6.81], [1.95, 3.9, 8.78], [0.0, 5.85, 8.78], [-0.0, 3.9, 10.82], [-1.95, 1.95, 10.79], [-0.01, 5.86, 12.78], [1.96, 3.89, 12.78], [-1.95, 1.95, 14.77], [-0.0, 3.9, 14.72], [1.9, 3.88, 16.71], [-0.02, 5.8, 16.71], [1.32, 2.58, 28.91], [-7.13, 7.13, 27.82], [0.01, 3.88, 25.84], [3.26, 4.53, 24.77], [1.32, 2.57, 22.56], [-3.21, 11.0, 21.76], [0.01, 3.88, 19.12], [3.35, 4.44, 18.87], [-1.28, 5.18, 28.91], [-1.94, 1.93, 27.82], [-2.59, 6.48, 25.84], [0.66, 7.13, 24.77], [-1.29, 5.18, 22.56], [1.96, 5.83, 21.68], [-2.59, 6.48, 19.49], [0.57, 7.22, 18.88], [-3.88, 7.78, 28.91], [-4.53, 4.53, 27.82], [-5.18, 9.07, 25.84], [-1.93, 9.72, 24.77], [-3.88, 7.78, 22.62], [-0.66, 8.45, 21.76], [-5.17, 9.07, 19.5], [-1.94, 9.73, 18.74]], "largest_force_eV_per_A": 0.028}, "run_times": ["structure search with the learned potential PET-MAD and D3 (72 atoms): 110 s on 16 vCPUs (AMD EPYC).", "r²SCAN+rVV10 relaxation of a slab in our DFT code, 5 runs (24 to 72 atoms): 93 to 571 s each on 16 vCPUs (Intel Xeon).", "r²SCAN+rVV10 single point of a slab in our DFT code, 5 runs (24 to 72 atoms): 66 to 454 s each on 16 vCPUs (Intel Xeon)."]}